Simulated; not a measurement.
{"formula": "NaCl", "space_group": "Fm-3m", "property": "the electronic and static permittivities, Born charges and optical vibrations at Γ", "method": {"name": "the dielectric response, starting from the crystal as relaxed in PBE+D3", "program": "our DFT code", "run_in": "PBE+D3", "as_run": ["Our DFT code calculated the response to a field and the vibrations at Γ by perturbation theory in PBE+D3, for the relaxed crystal."], "by_quantity": ["birefringence: PBE+D3, of the electrons alone, at long wavelengths; in size", "refractive index: PBE+D3, of the electrons alone, at long wavelengths"], "in_general": "Perturbation theory gives the electronic permittivity and, except in most magnets, the Born charges. Where it can't take the ground state's functional, another stands in. Harmonic vibrations give the ions' part. Against measurements, r²SCAN's electronic permittivity was typically 5% off (HSE06's 2%), at worst 31% high or 66% low, and the top frequency 3%. Across 120 crystals, r²SCAN's static permittivity was typically 4% off below 20, and 21% above. Our DFT code gives the electrons' response and force constants. A repeat uses VASP. Our own scripts take slopes where runs give only forces or Berry phases, impose symmetry and sum rules, find the modes, and apply Gonze and Lee's formulas."}, "notes": ["Our DFT code calculated the response to a field and the vibrations at Γ by perturbation theory in PBE+D3, for the relaxed crystal."], "structure": {"cell": {"a": 5.578}, "sites": [["Na", "4a", 0, 0, 0], ["Cl", "4b", 0.5, 0.5, 0.5]], "relaxed_in": "PBE+D3", "starting_structure": "a measured one from the Crystallography Open Database"}, "values": {"electronic_permittivity": 2.53, "static_permittivity": 5.6, "refractive_index": 1.591, "birefringence": 0, "lowest_optical_vibration_at_Γ_in_cm⁻¹": 177, "highest_vibration_at_Γ_without_the_longitudinal_shift_in_cm⁻¹": 177, "highest_vibration_at_Γ_with_the_longitudinal_shift_in_cm⁻¹": 263}, "notes_on_the_results": {"notes": ["Electronic permittivity ε∞, with the ions held: 2.53. Well below the gap and above the vibrations, the mean gives a refractive index of 1.591.", "Born charges in e, as means over directions: Na +1.09, Cl −1.09.", "Static permittivity, with the ions free and the cell held: 5.62. The ions' part comes from the vibration at 177 cm⁻¹, whose kinetic energy is 61% Na and 39% Cl.", "Optical vibrations at Γ, without the longitudinal shift, in cm⁻¹: 177* (×3). Those marked * are infrared-active. With the field that a long polar wave brings, the highest frequency in any direction is 263 cm⁻¹."]}, "run_times": {"this_calculation": ["Our DFT code, PBE+D3 DFPT Γ-point phonons, permittivity and Born charges with their ground state (2 atoms, 6×6×6 k-mesh, 6×6×6 k-mesh for the field's response in a reduced basis): 4 s on 4 vCPUs (Intel Xeon)."]}}